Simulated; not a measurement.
{"formula": "TeSe2", "space_group": "P1", "property": "effective masses", "method": {"name": "r²SCAN+rVV10 without spin–orbit coupling or phonons, as the bare bands' conductivity masses, averaged over each edge's carriers at 300 K", "program": "The DFT code and BoltzTraP2 26.3.1", "known_error": "In our tests against HSE06 with spin–orbit coupling, r²SCAN's mean masses were 8% off for the electrons of 12 semiconductors and 13% off for the holes of nine, which were mostly too light."}, "notes": ["A carrier's mass is the harmonic mean over directions.", "The distance to the next band is the least at one k-point, among the states within 0.1 eV of the edge.", "Spin–orbit coupling on its heavy atoms can change the masses markedly.", "Coordinates of k are in the reciprocal axes of the conventional cell.", "The remaining notes are on the crystal's structure and ground state.", "Without spin–orbit coupling, a narrow gap in r²SCAN+rVV10 of a compound of Sb, Te, Hg or Tl can be too wide as well as too narrow."], "caution": "The crystal's structure or ground state is in some doubt; see the notes after the results.", "values": {"electron_mass_mₑ": 0.47, "electron_masses_by_direction_mₑ": {"at 20° from the normal to the ac plane": 0.24, "at 16° from the normal to the bc plane": 0.81, "at 11° from [11−1]": 1.1}, "electron_mass_within_layers_mₑ": 0.4, "electron_density_of_states_mass_mₑ": 0.89, "effective_density_of_conduction_states_at_300_K_per_cm3": 2.1e+19, "conduction_bottom_at": "near k = (0.27, −0.5, 0.47)", "distance_to_the_next_conduction_band_eV": 0.56, "hole_mass_mₑ": 0.84, "hole_masses_by_direction_mₑ": {"at 25° from [110]": 0.4, "at 4° from [011]": 1.8, "at 21° from [1−10]": 2.0}, "hole_mass_within_layers_mₑ": 0.72, "hole_density_of_states_mass_mₑ": 1.9, "effective_density_of_valence_states_at_300_K_per_cm3": 6.8e+19, "valence_top_at": "near k = (−0.14, 0.23, 0.48)", "distance_to_the_next_valence_band_eV": 0.17}, "structure": {"cell": {"a": 4.127, "b": 5.025, "c": 8.84, "alpha": 91.58, "beta": 91.3, "gamma": 90.01}, "sites": [["Te", "1a", 0, 0, 0], ["Te", "1a", 0.487, 0.6431, 0.12], ["Se", "1a", 0.4693, 0.1086, 0.4154], ["Se", "1a", 0.4838, 0.7891, 0.6095], ["Se", "1a", 0.4673, 0.3348, 0.8845], ["Se", "1a", 0.8313, 0.4504, 0.5115]], "relaxed_in": "r²SCAN+rVV10", "starting_structure": "a calculated one from the Alexandria database"}, "ground_state": {"method": "r²SCAN+rVV10", "program": "dft", "energy_above_hull_meV_per_atom": 36, "magnetic_order": "none"}, "notes_on_the_results": {"notes": ["The remaining notes are on the crystal's structure and ground state.", "The crystal's relaxation moved far from the starting structure.", "The crystal lies 36 meV per atom above another structure of this formula, one from the Materials Project in space group C2, whose strongest bonds, judged by their lengths, form chains."]}, "run_times": {"this_property": ["r²SCAN+rVV10 single point with band energies, 5 runs (6 atoms, 48 k-points): from 9 s (bands at 141 k-points) to 16 s (bands at 320 k-points) on 16 vCPUs (AMD EPYC), summing to 58 s.", "r²SCAN+rVV10 single point with band energies (6 atoms, 48 k-points, bands at 2 k-points): 11 s on 4 vCPUs (AMD EPYC).", "BoltzTraP2, band interpolation and Boltzmann transport (6 atoms, 4 bands, 655 irreducible k-points): 12 s on 4 vCPUs (AMD EPYC).", "Together these used 17 vCPU-minutes."]}}